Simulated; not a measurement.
{"formula": "MnV3Se6", "space_group": "R3", "property": "electric field gradients and quadrupole couplings", "method": {"name": "r²SCAN", "program": "dft", "known_error": "In our tests on 74 crystals, none a known magnet or with a U, 83 quadrupole couplings lay typically 10% from the measured ones, but small ones can be far off, and in four salts with nearly degenerate d orbitals Fe's Mössbauer splittings were mostly 1.6 to 3 times too large."}, "notes": ["The gradients are for atoms at rest. Vzz is the tensor's principal value of largest size. A coupling is the size of eQVzz/h, for the isotope's tabulated quadrupole moment Q (Stone, IAEA, INDC(NDS)-0833, 2021). A site's number counts its element's sites in the structure's order.", "The gradients are those of the magnetic state, whose order, uneven filling of the orbitals or slight distortion can give a site a gradient or an asymmetry that the structure's symmetry forbids. Where it makes a site's atoms differ, the largest is given. An NQR line leaves out the hyperfine field of that order, which would split it.", "The remaining notes are on the crystal's structure and ground state.", "r²SCAN can give a metal moments that are too large, or that the real one lacks, and can choose the wrong order."], "caution": "Some of these results are doubtful; see the notes after them.", "values": {"sites": {"Mn": {"Vzz_1e21_V_per_m2": 0.66, "asymmetry": 0.0, "isotope": "55Mn", "quadrupole_coupling_size_MHz": 5.29, "highest_NQR_line_MHz": 1.59}, "V1": {"Vzz_1e21_V_per_m2": 2.55, "asymmetry": 0.0, "Vzz_axis": "along c", "isotope": "51V", "quadrupole_coupling_size_MHz": 3.21, "highest_NQR_line_MHz": 0.688}, "V2": {"Vzz_1e21_V_per_m2": 3.43, "asymmetry": 0.0, "Vzz_axis": "along c", "isotope": "51V", "quadrupole_coupling_size_MHz": 4.31, "highest_NQR_line_MHz": 0.924}, "V3": {"Vzz_1e21_V_per_m2": 3.3, "asymmetry": 0.0, "Vzz_axis": "along c", "isotope": "51V", "quadrupole_coupling_size_MHz": 4.15, "highest_NQR_line_MHz": 0.89}, "Se1": {"Vzz_1e21_V_per_m2": 13.4, "asymmetry": 0.53}, "Se2": {"Vzz_1e21_V_per_m2": 6.4, "asymmetry": 0.9}}}, "structure": {"cell": {"a": 6.455, "c": 16.941}, "sites": [["Mn", "3a", 0, 0, 0], ["V", "3a", 0, 0, 0.182], ["V", "3a", 0, 0, 0.5045], ["V", "3a", 0, 0, 0.6855], ["Se", "9b", 0.0131, 0.6701, 0.7654], ["Se", "9b", 0.02, 0.3431, 0.2643]], "relaxed_in": "r²SCAN", "starting_structure": "a calculated one from the Alexandria database"}, "ground_state": {"method": "r²SCAN", "program": "dft", "energy_above_hull_meV_per_atom": 46, "magnetic_order": "ferromagnetic"}, "notes_on_the_results": {"notes": ["By Löwdin's projections, V1's d orbitals hold 3.74 electrons, and dxy + dx²−y² − (dxz + dyz)/2 − dz² is +0.16, with z along the axis of Vzz; V2's d orbitals hold 3.72 electrons, and dxy + dx²−y² − (dxz + dyz)/2 − dz² is +0.22, with z along the axis of Vzz; V3's d orbitals hold 3.73 electrons, and dxy + dx²−y² − (dxz + dyz)/2 − dz² is +0.23, with z along the axis of Vzz. These counts move charge from anions to cations, so they compare only between sites with like neighbours, and to about 0.03 electron. A positive imbalance makes Vzz more positive, but uneven p orbitals, which aren't counted, often outweigh it.", "At Mn, Se1 and Se2, a coarser mesh of k-points may change the gradient by up to a quarter, or by 0.04 × 10²¹ V/m² where it is small.", "Where the asymmetry is near 1, Vzz's sign and axis say little.", "The remaining notes are on the crystal's structure and ground state.", "The Mn and V ions lie on a symmetry axis and, by a rough count from the net moment, may have their d level partly filled, and no run started from a Jahn–Teller distortion that alternates from ion to ion. So r²SCAN could have missed a gap that needs such a distortion, or an order of the orbitals or charges.", "The ground state's bands, in r²SCAN, touch or overlap only slightly, and that functional can close a real gap."]}, "run_times": {"this_property": ["r²SCAN single point with electric field gradients, 2 runs (10 atoms, spin-polarised): 2.1 min (10×10×10 k-mesh) and 4.6 min (13×13×13 k-mesh) on 16 vCPUs (AMD EPYC).", "r²SCAN single point (10 atoms, 448 k-points, spin-polarised): 60 s on 16 vCPUs (AMD EPYC).", "Together these used 2.1 vCPU-hours."]}}